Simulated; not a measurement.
{"material": "amorphous Sb₃₄In₁₁Te₅₅", "nominal_atomic_percent": {"In": 11.0, "Sb": 34.0, "Te": 55.0}, "how_its_cells_were_made": "A learned potential (a NEP) cooled 6 melts of about 100 atoms (starting temperature 1200 K) at 0.7 to 6.3 K/ps, under 0.3 GPa, and another, PET-MAD, annealed them. VASP, in r²SCAN+rVV10 without spin, then relaxed each glass's atoms and volume at 0 K. The melts were cooled under a load, which was chosen to bring six trial glasses near their measured densities. So fast a quench leaves more disorder than a real glass has, and the composition may really crystallise or unmix.", "cell": "Number 3 of 6. One cell's values scatter about the glass's.", "atoms_in_the_cell": {"In": 11, "Sb": 33, "Te": 54}, "structure": {"method": "A learned potential's quench, last relaxed in r²SCAN+rVV10 by our DFT code.", "cubic_cell_side_angstrom": 15.01, "positions_angstrom": {"In": [[4.93, 6.61, 1.47], [11.52, 11.09, 3.24], [13.93, 14.13, 9.37], [9.31, 8.93, 10.08], [7.22, 1.45, 11.32], [8.6, 13.46, 1.27], [6.25, 6.02, 9.12], [3.38, 11.72, 12.62], [11.31, 12.58, 13.29], [4.73, 11.03, 1.52], [14.64, 10.73, 5.65]], "Sb": [[3.51, 13.64, 4.73], [13.49, 0.72, 1.24], [2.23, 4.94, 8.45], [10.41, 0.72, 10.21], [12.73, 8.48, 12.97], [9.69, 6.65, 3.91], [8.74, 8.75, 2.09], [12.32, 3.4, 2.94], [1.82, 7.01, 4.87], [1.92, 7.44, 11.87], [9.85, 4.49, 1.84], [8.71, 12.99, 9.33], [12.57, 3.48, 13.55], [3.1, 12.3, 8.78], [11.15, 5.22, 6.55], [2.46, 14.47, 0.62], [3.46, 9.33, 5.53], [5.92, 2.06, 0.64], [2.63, 0.58, 11.63], [14.25, 8.15, 1.79], [7.21, 12.42, 12.29], [2.17, 1.38, 7.74], [0.11, 10.87, 1.02], [13.3, 4.22, 8.4], [7.02, 5.98, 4.71], [6.49, 8.42, 13.15], [11.1, 12.33, 7.28], [7.47, 3.47, 6.12], [9.49, 14.22, 5.12], [7.4, 14.56, 7.24], [3.8, 3.34, 12.1], [10.13, 9.65, 6.4], [1.96, 2.47, 3.94]], "Te": [[14.54, 3.42, 1.14], [4.4, 6.59, 13.61], [3.07, 2.22, 0.24], [13.92, 11.02, 13.33], [7.94, 6.75, 11.31], [8.7, 4.35, 8.45], [5.06, 10.12, 11.03], [2.07, 6.55, 2.14], [3.52, 4.98, 5.84], [5.53, 4.06, 2.66], [14.69, 6.94, 14.3], [8.81, 14.49, 13.43], [8.76, 11.69, 3.95], [12.98, 12.94, 5.0], [1.22, 13.77, 7.18], [12.61, 8.86, 4.88], [1.27, 4.67, 11.64], [7.8, 10.49, 8.28], [0.35, 1.58, 10.07], [5.04, 13.7, 2.33], [5.56, 8.9, 3.17], [14.86, 6.45, 7.69], [13.41, 5.31, 4.63], [10.03, 2.88, 5.13], [0.02, 14.82, 14.0], [9.64, 10.38, 12.47], [4.99, 3.49, 9.42], [4.37, 14.89, 9.49], [8.22, 0.66, 3.05], [6.44, 7.77, 6.89], [11.98, 0.68, 7.87], [3.48, 7.39, 9.38], [11.06, 1.64, 0.03], [1.21, 12.2, 10.92], [11.31, 8.02, 8.41], [5.68, 12.52, 6.38], [7.76, 6.74, 0.35], [1.06, 14.84, 3.11], [1.77, 10.85, 3.7], [11.47, 9.16, 1.0], [13.04, 11.45, 9.05], [4.87, 14.0, 13.33], [11.47, 13.12, 1.11], [4.24, 1.31, 5.3], [10.49, 3.32, 11.44], [7.04, 3.5, 13.62], [10.91, 5.59, 14.44], [12.5, 14.76, 11.91], [1.39, 9.83, 7.61], [2.59, 10.05, 14.83], [12.5, 5.63, 10.79], [14.98, 2.15, 5.96], [14.25, 7.99, 10.52], [7.24, 11.14, 0.06]]}}, "density": {"method": "The volume that VASP's r²SCAN+rVV10 gave after the learned potential's quench.", "known_error": "It was about 4% under the measured density in 32 chalcogenide glasses and films.", "g_per_cm3": 5.98}, "thermal_conductivity": {"method": "Calculated by the harmonic theory of Allen and Feldman, in r²SCAN+rVV10 without spin, by our plane-wave PAW DFT code. That relaxed the cell's atoms again at its volume, to 0.003 eV/Å, and found its force constants by perturbation theory, at 300 eV and Γ. They were interpolated to 4×4×4 wavevectors. The long-ranged forces of the Born charges are left out in this cell, where the filled and empty levels at that k-point, which may be a defect's, lie within 0.5 eV, and the levels there are smeared by 0.05 eV. A mode's diffusivity sums its couplings to the others by the heat flux, and we gave that sum's delta function a Gaussian's standard deviation of 0.28 meV, which is four spacings of the lower half of the modes. The modes have Bose–Einstein statistics, and the structure is frozen at every temperature. Anharmonicity, the long free paths of sound waves, any electrons' heat and a film's interfaces are left out.", "known_error": "It usually reads low, and it failed its check on changes. For about 35 chalcogenide glasses and films at room temperature, it gave a median of about 0.75 of the measured value, and 0.6 to 1.15 for eight in ten. Most bulk selenides read about 0.7, as did Ge₂Sb₂Te₅, the best-measured film, while one laboratory's films and two Te-rich glasses mostly read high. It followed the changes among bulk Ge–Ga–Se glasses, but among like tellurides it did worse than assuming none. Other temperatures are unchecked, and many such glasses soften or crystallise below 600 K.", "cautions": ["Some of these results are doubtful; see the notes after them."], "at_300_k_w_per_m_k": 0.174, "along_x_y_and_z_at_300_k_w_per_m_k": [0.207, 0.133, 0.182], "by_temperature_w_per_m_k": {"100 K": 0.164, "150 K": 0.17, "200 K": 0.172, "250 K": 0.173, "300 K": 0.174, "400 K": 0.174, "500 K": 0.175, "600 K": 0.175}, "notes_on_the_results": {"cautions": ["In this cell, some interpolated modes away from Γ are imaginary, and are left out.", "In this cell, halving or doubling the Gaussian changes the value at 300 K by 21%.", "In this cell, halving or doubling the Gaussian changes the value at 100 K by 22%."]}}, "notes_on_the_results": {"remarks": ["5 of the 6 melts showed Bragg peaks at first, and ended amorphous only when cooled again, faster."]}, "run_times": ["r²SCAN+rVV10 relaxation, perturbation theory and Allen–Feldman sums in our DFT code (98 atoms): 2,611 s on 16 vCPUs (AMD EPYC)."]}